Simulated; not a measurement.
{"formula": "Cs3U3NpS8", "space_group": "R-3m", "property": "electric field gradients and quadrupole couplings", "method": {"name": "r²SCAN+rVV10", "program": "dft", "known_error": "In our tests on 74 crystals, none a known magnet or with a U, 83 quadrupole couplings lay typically 10% from the measured ones, but small ones can be far off, and in four salts with nearly degenerate d orbitals Fe's Mössbauer splittings were mostly 1.6 to 3 times too large."}, "notes": ["The gradients are for atoms at rest. Vzz is the tensor's principal value of largest size. A coupling is the size of eQVzz/h, for the isotope's tabulated quadrupole moment Q (Stone, IAEA, INDC(NDS)-0833, 2021). A site's number counts its element's sites in the structure's order.", "Spin–orbit coupling is left out, which can move the gradients at and beside U and Np. In our tests it moved some heavy elements' by next to nothing, and Bi's in Bi₂Se₃ by over half.", "The gradients are those of the magnetic state, whose order, uneven filling of the orbitals or slight distortion can give a site a gradient or an asymmetry that the structure's symmetry forbids. Where it makes a site's atoms differ, the largest is given. An NQR line leaves out the hyperfine field of that order, which would split it.", "The remaining notes are on the crystal's structure and ground state.", "A partly filled 5f shell has several states in r²SCAN, and a calculation can end in one that is up to 0.1 eV per atom above the lowest, with another gap and another ranking of the magnetic orders.", "The ground state's moments on uranium and neptunium are the spins alone, without the orbital moments that spin–orbit coupling brings. The real moments on uranium and neptunium, and their order, may be quite different, or they may vanish.", "r²SCAN puts the filled 5f levels of uranium and neptunium too high and the empty ones too low, which can close a gap, and then makes its magnetic order unreliable.", "r²SCAN+rVV10 can give a metal moments that are too large, or that the real one lacks, and can choose the wrong order."], "caution": "Some of these results are doubtful; see the notes after them.", "structure": {"cell": {"a": 8.222, "c": 24.323}, "sites": [["Cs", "9d", 0.5, 0, 0.5], ["U", "9e", 0.5, 0, 0], ["Np", "3a", 0, 0, 0], ["S", "6c", 0, 0, 0.2722], ["S", "18h", 0.1652, 0.8348, 0.6064]], "relaxed_in": "r²SCAN+rVV10", "starting_structure": "a calculated one from the Alexandria database"}, "values": {"sites": {"Cs": {"Vzz_1e21_V_per_m2": -13.6, "asymmetry": 0.6, "isotope": "133Cs", "quadrupole_coupling_size_MHz": 1.13, "highest_NQR_line_MHz": 0.233}, "U": {"Vzz_1e21_V_per_m2": null}, "Np": {"Vzz_1e21_V_per_m2": null}, "S1": {"Vzz_1e21_V_per_m2": 0.11, "asymmetry": 0.0, "Vzz_axis": "along c", "isotope": "33S", "quadrupole_coupling_size_MHz": 0.181, "highest_NQR_line_MHz": 0.091}, "S2": {"Vzz_1e21_V_per_m2": 0.4, "asymmetry": 0.72, "Vzz_axis": "at 56° to its shortest bond (to U)", "isotope": "33S", "quadrupole_coupling_size_MHz": 0.666, "highest_NQR_line_MHz": 0.361}}}, "ground_state": {"method": "r²SCAN+rVV10", "program": "dft", "energy_above_hull_meV_per_atom": 0, "magnetic_order": "ferromagnetic", "kind_of_order_is_decided_in_this_method": false}, "notes_on_the_results": {"notes": ["In 10²¹ V/m², Vzz comes out as +12.3 (asymmetry 0.18) at U and +20.6 (asymmetry 0.00) at Np. That isn't given as a value, since the f shell may be partly filled, and this calculation can't be relied on for which of its orbitals are filled.", "At S1, a coarser mesh of k-points changes the gradient by 9%.", "By Löwdin's projections, S1's p orbital along the axis of Vzz holds 1.53 electrons, and the two across it 1.54 each on average; S2's p orbital along the axis of Vzz holds 1.54 electrons, and the two across it 1.54 each on average. These counts move charge from anions to cations, so they compare only between sites with like neighbours, and to about 0.03 electron. In our tests an imbalance of under 0.2 electron followed the gradient poorly.", "At Cs, a coarser mesh of k-points may change the gradient by up to a quarter, or by 0.04 × 10²¹ V/m² where it is small.", "The remaining notes are on the crystal's structure and ground state.", "The magnetic order is undecided, since the lowest states are too close to rank with confidence."]}, "run_times": {"this_property": ["r²SCAN+rVV10 single point with electric field gradients, 2 runs (15 atoms, spin-polarised): 66 s (200 k-points) and 1.7 min (448 k-points) on 16 vCPUs (AMD EPYC).", "r²SCAN+rVV10 single point (15 atoms, 200 k-points, spin-polarised): 67 s on 16 vCPUs (AMD EPYC).", "Together these used 63 vCPU-minutes."]}}